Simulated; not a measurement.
{"formula": "TeSe2", "space_group": "C2/m", "property": "one free layer's structure and bands, and the energy to peel it off the crystal", "method": {"name": "r²SCAN+rVV10, with HSE06 for the gap that is marked so", "program": "dft", "known_error": "In our tests its exfoliation energies lay within the wide scatter of measurements for three crystals and 35% under the one measurement for a fourth, the gaps of 11 monolayers were on average a fifth narrower than tunnelling spectra give on a substrate (which itself narrows them), and the ionisation energies of three dichalcogenides were within 0.15 eV of the usual values on a substrate, so that with the narrow gaps their affinities came out 0.4 to 0.6 eV too large, while wide-gap BN's ionisation energy was 1.5 eV too small. Those tests were all without HSE06."}, "notes": ["X lies along the layer's a, and Y along its b.", "Here k is in the reciprocal vectors of the layer's cell.", "The layer's other figures leave out spin–orbit coupling.", "The shortest contact between the crystal's layers is Se–Se.", "The layer was relaxed with about 14 Å of vacuum between its images, keeping its symmetry, and wasn't tested for distortions or unstable vibrations. Its cell is converged to about 0.3% by its stress, with any steps made between relaxations in fixed cells.", "The space group and the ground state are the bulk crystal's, as are the sizes of the errors in the later notes, though their warnings about the method hold for the layer too.", "The remaining notes are on the crystal's structure and ground state.", "Without spin–orbit coupling, a narrow gap in r²SCAN+rVV10 of a compound of Sb, Te, Hg or Tl can be too wide as well as too narrow."], "caution": "Some of these results are doubtful; see the notes after them.", "structure": {"free_layer": {"layer_group_in_its_standard_setting": "p2/m11", "cell": {"a": 3.921, "b": 5.139, "gamma": 90.0}, "columns": ["element", "x", "y", "height_Å"], "atoms": [["Te", 0.0, 0.0, 0.0], ["Se", 0.5, 0.6475, -0.905], ["Se", 0.5, 0.3525, 0.905]], "relaxed_in": "r²SCAN+rVV10"}, "bulk_crystal": {"cell": {"a": 10.18, "b": 3.925, "c": 5.105, "beta": 109.18}, "sites": [["Te", "2a", 0, 0, 0], ["Se", "4i", 0.4044, 0, 0.5841]], "relaxed_in": "r²SCAN+rVV10", "starting_structure": "a calculated one from the Alexandria database"}}, "values": {"exfoliation_energy_meV_per_Å2": 15.2, "exfoliation_energy_meV_per_atom": 101, "exfoliation_energy_from_a_better_stacking_meV_per_Å2": 19.1, "layer_band_gap_eV": 1.7, "layer_gap_is_direct": false, "layer_least_direct_gap_eV": 2.06, "layer_valence_top_at": "a point near k = (0.17, 0.27)", "layer_conduction_bottom_at": "a point 0.6 of the way from Γ to Y", "layer_band_gap_hse06_eV": 2.05, "layer_band_gap_with_spin_orbit_eV": 1.65, "layer_ionisation_energy_eV": 5.49, "layer_electron_affinity_eV": 3.79, "layer_magnetic_order": "none", "layer_thickness_between_outermost_nuclei_Å": 1.81, "layer_strain_when_freed_percent": {"least": -0.1, "greatest": 0.7}, "layer_spacing_in_the_crystal_Å": 4.81, "shortest_contact_between_layers_Å": 3.56}, "ground_state": {"method": "r²SCAN+rVV10", "program": "dft", "energy_above_hull_meV_per_atom": 58, "magnetic_order": "none"}, "notes_on_the_results": {"notes": ["By an estimate from runs of rigid layers, the crystal would gain 3.9 meV/Å² by sliding its layers to another stacking.", "Where the edges lie is less sure than the gap, since other valleys may come close.", "In HSE06, by the DFT code, at the same positions and without spin–orbit coupling, the layer's gap is 2.05 eV, indirect by 0.41 eV. The crystal's gap in HSE06 is 1.17 eV.", "In the DFT code's r²SCAN+rVV10, the layer's gap is 1.65 eV with spin–orbit coupling and 1.70 eV without.", "The remaining notes are on the crystal's structure and ground state.", "The crystal lies 58 meV per atom above another structure of this formula, one from the Materials Project in space group C2, whose strongest bonds, judged by their lengths, form chains."]}, "run_times": {"this_property": ["r²SCAN+rVV10 single point, 13 runs (3 atoms): from 5 s (18 k-points) to 12 s (384 k-points) on 4 vCPUs (AMD EPYC), summing to 2.0 min.", "r²SCAN+rVV10 relaxation in a fixed cell, 4 runs (3 atoms, 48 k-points, cell with vacuum): from 11 s to 14 s (both of those: 4 steps) on 4 vCPUs (AMD EPYC), summing to 53 s.", "r²SCAN+rVV10 single point with band energies, 6 runs (3 atoms, 30 k-points): from 12 s (bands at 40 k-points, cell with vacuum) to 20 s (bands at 80 k-points) on 4 vCPUs (AMD EPYC), summing to 88 s.", "HSE06 single point with band energies, 2 runs (3 atoms): 13 s (30 k-points, bands at 7 k-points) and 16 s (243 k-points, bands at 8 k-points) on 16 vCPUs (AMD EPYC).", "r²SCAN+rVV10+SOC single point with band energies (3 atoms, 18 k-points, bands at 18 k-points): 14 s on 4 vCPUs (AMD EPYC).", "Together these used 26 vCPU-minutes."]}}